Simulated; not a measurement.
{"formula": "YbRe3O12", "space_group": "P6_3/m", "property": "pair of antisites", "of": {"defect": "Re and Yb on each other's sites", "charge": 0}, "method": {"name": "r²SCAN supercell, relaxed in a fixed cell", "program": "dft", "known_error": "It wasn't checked against measurement; in our tests larger cells changed it by up to 0.52 eV, and may change it by more where the two atoms aren't neighbours or leave their sites."}, "notes": ["Only the neutral defect was calculated, though in a crystal with a gap a charged one may cost less.", "The values leave out spin–orbit coupling.", "The remaining notes are on the crystal's structure and ground state.", "r²SCAN binds trivalent Yb too weakly, by about 0.6 eV for each Yb atom beyond its usual error, and divalent YbCl₂ by 0.4, in our tests against measurement. It also puts Yb's filled 4f levels too high, which narrows the gap of a compound of divalent Yb or closes it.", "Beside the open 4f shell of trivalent Ce, Eu or Yb, the gap in r²SCAN usually opens at the 4f levels, and was 4 to 8 times too narrow in our tests on five oxides.", "With spin–orbit coupling a gap in r²SCAN is usually too narrow, so it needn't be nearer the real one than the gap without.", "r²SCAN can choose the wrong magnetic order, or give one to a crystal that really has none."], "caution": "The crystal's structure or ground state is in some doubt; see the notes after the results.", "structure": {"cell": {"a": 9.995, "c": 6.041}, "sites": [["Yb", "2c", "1/3", "2/3", 0.25], ["Re", "6h", 0.3969, 0.0922, 0.25], ["O", "6h", 0.1073, 0.4008, 0.25], ["O", "6h", 0.2754, 0.165, 0.25], ["O", "12i", 0.1576, 0.6427, 0.5169]], "relaxed_in": "r²SCAN", "starting_structure": "a calculated one from the Materials Project"}, "values": {"energy_to_exchange_two_nearby_atoms_eV": null}, "ground_state": {"method": "r²SCAN", "program": "dft", "energy_above_hull_meV_per_atom": 0, "magnetic_order": "ferromagnetic", "kind_of_order_is_decided_in_this_method": false}, "notes_on_the_results": {"notes": ["Its energy isn't settled. Of the 73 atoms over 5.1 Å away, it moves 7 by more than the 0.5 Å that is allowed. The largest such move is O's 1.47 Å, so the supercell may be too small for it, or the crystal unstable. In a supercell of 128 atoms that repeats every 11.7 Å, the calculation gave 4.12 eV for the exchange of Re–Yb (3.95 Å). That is after 0.71 eV was taken off, by an estimate, for electrons or holes that crowd the bands. A lone swap's energy in this crystal may be very different, so nothing here counts as a value. A learned potential (PET-OMat) finds the crystal itself ready to distort, which may be its own error, so DFT started from the undistorted crystal. Other minima weren't looked for, and one may be lower.", "The remaining notes are on the crystal's structure and ground state.", "The magnetic order is undecided, since the lowest states are too close to rank with confidence.", "A distortion to a lower symmetry shifts atoms by up to 0.02 Å, which is averaged out in the structure that is given.", "The ground state's band edges weren't searched for again with spin–orbit coupling, so its gap with that may be too wide."]}, "run_times": {"this_property": ["The learned potential PET-OMat, relaxations of a supercell with an antisite pair (128 atoms, 6 defect positions): 4.0 min on 16 vCPUs (AMD EPYC).", "r²SCAN relaxation in a fixed cell, 7 runs (128 atoms, 9 k-points, spin-polarised): from 16 min (17 steps) to 57 min (51 steps) on 16 vCPUs (AMD EPYC), summing to 3.6 h.", "r²SCAN single point, 28 runs (spin-polarised): from 45 s (64 atoms, 18 k-points) to 13 min (128 atoms, 24 k-points) on 16 vCPUs (AMD EPYC), summing to 2.5 h.", "Together these used 98 vCPU-hours.", "Its runs, timed or not, include those on the perfect crystal."]}}